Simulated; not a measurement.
{"formula": "YF3", "space_group": "P6_3/mmc", "property": "spin–orbit splittings at the band edges", "method": {"name": "r²SCAN with spin–orbit coupling", "program": "dft", "known_error": "In our tests on 11 semiconductors with no atom heavier than tellurium, r²SCAN's split-off energies were typically 5% under the measured ones (in Carrier and Wei, arXiv:cond-mat/0403409), while its gaps are usually too narrow, and its spin splittings have had only one test against measurement (Sakano et al., arXiv:1205.3005)."}, "notes": ["The bands, and so the gap, were made self-consistent with spin–orbit coupling, with no atom moved.", "The crystal has an inversion, which with time reversal keeps every level twofold, so no band's spins are split.", "The remaining notes are on the crystal's structure and ground state.", "The gap of a halide in r²SCAN is typically 25 to 35% too narrow, by our tests."], "values": {"r²SCAN_gap_without_the_coupling_eV": 8.23, "r²SCAN_gap_with_the_coupling_eV": 8.2, "valence_top_at": "K", "conduction_bottom_at": "Γ", "valence_spin_splitting_meV": 0, "valence_spin_splitting_coefficient_α_eV_Å": 0, "conduction_spin_splitting_meV": 0, "conduction_spin_splitting_coefficient_α_eV_Å": 0}, "structure": {"cell": {"a": 3.921, "c": 6.934}, "sites": [["Y", "2c", "1/3", "2/3", 0.25], ["F", "2b", 0, 0, 0.25], ["F", "4f", "1/3", "2/3", 0.5772]], "relaxed_in": "r²SCAN", "starting_structure": "a calculated one from the Open Quantum Materials Database"}, "ground_state": {"method": "r²SCAN", "program": "dft", "energy_above_hull_meV_per_atom": 67, "magnetic_order": "none"}, "notes_on_the_results": {"notes": ["Without the coupling, neither edge is a threefold level that lies clear of the other bands, so no split-off energy is given.", "The remaining notes are on the crystal's structure and ground state.", "The crystal lies 67 meV per atom above another structure of this formula, a measured one (COD 4124705) in space group Pnma."]}, "run_times": {"this_property": ["r²SCAN+SOC single point with band energies (8 atoms, 144 k-points, with a search for the band edges over many further k-points): 7 s on 16 vCPUs (AMD EPYC)."]}}